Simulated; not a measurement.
{"fragment": "CHCCCO", "formula": "C4HO", "face": "Ir(100)", "about": "Part of a network of reactions for the thermal atomic layer deposition of Ir on itself. The slab was cut from the crystal at rev-vdW-DF2's lattice (a = 3.859 Å), and is 7.7 Å thick, with its lowest 60% of atoms held. In rev-vdW-DF2 its surface energy is 22% above that of the lowest face that was tried, (111). In rev-vdW-DF2's tests of this slab with Cl, CO and an adatom, a finer k-mesh than the energies' moved an energy of adsorption by up to 0.009 eV (0.5%), a wider cell (where the site was the same) by 0.02 eV (0.9%), and more held layers by 0.06 eV (3.3%), where the percentages are of those energies' mean size. This face is as it was cut. A real clean Ir(100) takes on a denser, nearly hexagonal top layer, which many adsorbates undo, and which wasn't calculated.", "method": "Plane-wave PAW DFT. rev-vdW-DF2 made the structures and vibrations, from starts that learned potentials proposed, and r²SCAN+rVV10, optB88-vdW and RPBE are single points on those structures. optB88-vdW is close kin to rev-vdW-DF2, so their agreement shows little, and RPBE has no dispersion, so it binds large fragments too weakly. A star marks what is adsorbed. Each fragment is alone in its cell on a clean face, where a film that grows is crowded and rough. Energies are electronic, with no zero-point energy unless they say so. The slab is Ir80, with its lowest 48 atoms held, in a cell of 1.19 nm² by 25 Å, with a dipole correction. Its k-mesh is 2×2 shifted for structures and 3×3 shifted for energies, which are extrapolated from a Gaussian smearing of 0.2 eV. Each energy had a search for lower electronic states. rev-vdW-DF2's also tested for a magnet, and the other methods have spin only where it found one. Free molecules and solids were relaxed in rev-vdW-DF2 too, in cells and meshes of their own, and each method has one cutoff for them and the slab. Atoms count as bonded within 1.22 times the sum of their covalent radii plus 0.1 Å, and hollows of different stacking aren't told apart. Wavenumbers are with the slab held still, so by the reduced mass the stretch of a bond to one of its atoms is too low, by up to about half where that atom is much the lighter.", "search": "The learned potential PET-MAD relaxed 112 starts, which were made by docking it at random sites. It then tried 96 changes to the lowest. Another learned potential relaxed 144 more starts. DFT relaxed 4 of the proposed structures.", "known_errors": ["Against 9 binding energies of H, O and small molecules on Ru, Rh and Ir, derived from measurements, the mean absolute error was 0.33 eV (29% of the mean size) in rev-vdW-DF2, 0.49 (43%) in r²SCAN+rVV10, 0.33 (29%) in optB88-vdW and 0.29 (25%) in RPBE. In rev-vdW-DF2, all of them were too strong. RPBE's error is mostly that of NH₃ and two alkanes, which it binds too weakly or not at all. In rev-vdW-DF2, 7 differences between them of over 0.2 eV (0.61 on average) were 25% off, and 100% had the right sign. So rev-vdW-DF2 missed our pass mark (0.2 eV and 25%, with differences under 50% off and 85% right in sign). Trends between faces are barely tested. No measured case had a halogen, a precursor or a large ligand, or was on Mo or a compound.", "A random 75 early fragments were searched again, about three times as hard and from another seed. In rev-vdW-DF2 that found a state over 0.1 eV lower (3% of a mean formation energy) in 6 of them, by at most 0.8 eV. The larger ones among them had had about 50 to 65 starts on PET-MAD, where later ones have 112."], "first_starts_that_became_something_else_on_PET-MAD": {"CHCCC* + O*": 2, "CCHCCO*": 1}, "formation_energy_eV": {"reaction": "4 CH4(g) + H2O(g) → CHCCCO* + 8.5 H2(g)", "rev-vdW-DF2": 4.87, "r²SCAN+rVV10": 5.37, "optB88-vdW": 4.98, "RPBE": 6.32, "range": "1.45 eV, 27% of their mean size (0.50 eV without RPBE)", "signs": "agree"}, "in_rev-vdW-DF2": {"bonded": "C to 2 Ir (×3); C to 1 Ir", "bonds_to_the_slab_Å": {"C1–Ir(s)": [2.12, 2.12], "C3–Ir(s)": [2.15, 2.18], "C4–Ir(s)": [2.08, 2.14], "C5–Ir(s)": [2.11]}, "own_bonds_Å": {"C1–H2": 1.1, "C1–C3": 1.42, "C3–C4": 1.36, "C4–C5": 1.49, "C5–O6": 1.21}, "bader_charge_e": -0.59, "bader_charges_e": {"C1": -0.16, "H2": 0.11, "C3": -0.24, "C4": -0.18, "C5": 0.91, "O6": -1.03}, "work_function_eV": {"clean": 5.81, "with_it": 5.8}, "d_band_centre_of_the_bonded_atoms_when_clean_eV": -2.02, "largest_move_of_a_slab_atom_Å": 0.14, "wavenumbers_cm-1": "57 186 253 269 322 372 384 399 469 554 609 656 725 999 1059 1560 1667 3024", "poses_and_their_eV_above_it_on_the_structures_mesh": [["C to 2 Ir (×3); C to 1 Ir", 0.0], ["C to 2 Ir (×3); C to 1 Ir", 0.19], ["C to 2 Ir (×4); O to 1 Ir", 0.24], ["C to 2 Ir (×2); C to 1 Ir (×2)", 0.53]], "structure_Å": "C1 0.00 0.00 1.59; H2 -0.01 -0.53 2.55; C3 0.03 1.42 1.53; C4 -0.01 2.78 1.56; C5 0.53 4.14 1.88; O6 0.67 4.64 2.97; Ir(s) -1.37 -0.54 0.07; Ir(s) 1.35 -0.56 0.06; Ir(s) -1.42 2.26 0.12; Ir(s) 1.41 2.19 0.07; Ir(s) 1.31 4.92 0.09"}, "run_times": ["a search for a fragment's poses with the learned potential PET-MAD (86 atoms): 803 s on 16 vCPUs (Intel Xeon).", "relaxations with a learned potential, and not DFT (86 atoms): 34 s on one shared H100.", "rev-vdW-DF2 relaxation of a slab, 5 runs (80 to 86 atoms): 58 to 363 s each on 16 vCPUs (AMD EPYC, Intel Xeon).", "rev-vdW-DF2 single point on a slab, with a search for lower electronic states, 3 runs (80 to 86 atoms): 29 to 641 s each on 16 vCPUs (AMD EPYC).", "r²SCAN+rVV10 single point on a slab, with a search for lower electronic states, 2 runs (80 to 86 atoms): 193 to 266 s each on 16 vCPUs (AMD EPYC, Intel Xeon).", "optB88-vdW single point on a slab, with a search for lower electronic states, 2 runs (80 to 86 atoms): 49 to 83 s each on 16 vCPUs (AMD EPYC).", "RPBE single point on a slab, with a search for lower electronic states, 2 runs (80 to 86 atoms): 56 to 178 s each on 16 vCPUs (AMD EPYC, Intel Xeon).", "rev-vdW-DF2 force constants of an adsorbate by finite differences in the DFT code (86 atoms): 1,476 s on 16 vCPUs (Intel Xeon)."]}